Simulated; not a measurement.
{"subject": "Diffusion of one C adatom on monolayer MoSe₂", "series": ["Adatoms on monolayer MoSe₂, in which the adatom changes", "C adatoms on free-standing monolayers, in which the monolayer changes"], "substrate": "The cell has Mo₁₆Se₃₂ and one adatom, in 13.22 × 13.22 Å at 60°, and is 18.8 Å high. The sheet is free-standing, with no atom held, and its unstrained r²SCAN+rVV10 lattice constant is 3.304 Å. The clean slab was relaxed in each semilocal method, also from one random shake, which found nothing lower by over 0.02 eV.", "method": {"r²SCAN+rVV10": "Plane-wave PAW in the DFT code, with a cutoff of 450 eV (the middle of a smooth one), 2 × 2 k-points centred on Γ, Gaussian smearing of 0.01 eV extrapolated to zero, and a dipole correction. Spin is collinear, with a free moment. Each site and saddle is converged to 0.03 eV/Å on DFT's own forces, and each saddle's DFT curvature along its path is negative or nearly zero, unless a doubt says otherwise. Forces had an SCF tolerance of 1e-6 eV an atom, which is looser than the default. Each energy had the default, and the program's search for lower electronic states.", "rev-vdW-DF2": "Converged in the same way at its own lattice constant (-0.0%), with a cutoff of 420 eV. Its points began at r²SCAN+rVV10's, and it had no search of its own for other sites or paths.", "PBEsol": "Converged in the same way at its own lattice constant (-1.1%), with a cutoff of 420 eV. Its points began at r²SCAN+rVV10's, and it had no search of its own for other sites or paths.", "HSE06+D3(BJ)": "Single points on r²SCAN+rVV10's structures, at 420 eV, with the search for lower electronic states. D3 has its published weights, under which its coefficients can jump along a path, so the barriers are HSE06's without it. Only each route's highest saddle was repeated.", "search": "The learned potential PET-MAD-S v1.6.0, corrected to this case's 40 r²SCAN+rVV10 points, proposed the structures. From 7 unlike places it found 3 sites and traced 4 paths between sites. Exchange with the surface's atoms isn't covered. Every energy here is DFT's, but which sites a saddle joins, and the stability of each point in other directions, rest on that corrected potential.", "left_out": "The energies have no zero-point or thermal part, and no spin–orbit coupling. The cell is neutral, and the surface has no defects but those named."}, "known_errors": ["Against 87 measured barriers on flat faces, mostly of metals, r²SCAN+rVV10's median error is 26% (0.08 eV), more often too high than too low, which misses our mark of 20%. Between cases that share an adatom or a substrate and differ by over 0.1 eV, it has the right order in 169 of 186 pairs, with a mean error of 47% of the mean difference. The measurements have errors too, and those of different laboratories sometimes differ severalfold. Only 9 of them aren't on metals (Ge(001), Si(001), TiO2(110), graphene), and there the median error is 31% (0.09 eV), or 26% in PBEsol.", "Against 26 measured adsorption energies of metal atoms, nearly all on metals, r²SCAN+rVV10's median error is 26% (0.53 eV; always guessing the measured median gives 15%), and it binds too strongly in 21. That misses our mark of 10%.", "A harder search from other starts, begun on another potential, was made for 10 random cases of this sort. It changed 1 of 8 barriers by over 0.03 eV (+0.03 eV), and 1 more had a value in only one of the searches. Rearranged structures are only met by chance, and it met one over 0.1 eV below the usual search's lowest in none of those cases. In one its lowest site was 0.4 eV (15%) higher.", "In 5 random cases on sheets, a wider cell changed barriers by a mean of 0.01 eV (2% of their mean size) and at most 0.02 eV, and adsorption energies by a mean of 0.03 eV (1% of their mean size) and at most 0.08 eV. In 1 case the larger cell gave no barrier."], "meanings": "An adsorption energy is from the clean slab and the free atom, and is negative where the atom binds. A barrier for hopping is the highest saddle on the lowest route that was found from the adatom's lowest site to a copy of it, less that site's energy. A structure counts as rearranged, and not as a site, if an atom of the slab has left its place, or if the adatom lies over 2 Å below where it would touch the slab from above (by covalent radii).", "doubts": ["Some of these results are doubtful; see the notes after them."], "energies_eV": {"barrier for hopping, in the easiest direction": {"r²SCAN+rVV10": 2.178, "rev-vdW-DF2": 2.127, "PBEsol": 2.084, "HSE06": 2.309}, "adsorption energy": {"r²SCAN+rVV10": -3.872, "rev-vdW-DF2": -4.229, "PBEsol": -4.639, "HSE06+D3(BJ)": -4.114}, "adsorption energy in the rearranged structure": {"r²SCAN+rVV10": -4.477}}, "agreement_between_methods": ["The barrier for hopping spans 0.225 eV among these 4 methods, or 10% of their mean size.", "The adsorption energy spans 0.767 eV among these 4 methods, or 18% of their mean size.", "They agree on the sign of each energy that more than one of them gives."], "routes_in_r²SCAN+rVV10": {"barrier for hopping, in the easiest direction": "Routes of this height span the whole plane. On the corrected potential one of them has 4 moves, of 1.5, 1.1, 1.1 and 1.5 Å, and advances by (3.3, 0.0) Å."}, "sites_and_saddles_in_r²SCAN+rVV10": {"lowest site": {"place": "a hexagon's centre", "nearest_neighbours_A": "3 Mo at 2.07", "height_over_the_clean_slab's_outermost_atom_A": -1.66, "most_displaced_atom_of_the_slab": "Mo, by 0.16 Å", "adatom's_Bader_charge_e": -0.75, "adatom's_Hirshfeld_moment_muB": 0.0, "highest_filled_and_lowest_empty_level_at_the_sampled_k_points_from_the_vacuum_eV": {"r²SCAN+rVV10": [-5.43, -3.87], "HSE06+D3(BJ)": [-5.66, -3.64]}, "atoms_around_the_adatom_A": "C 0.00 0.00 0.00; Mo 1.79 1.03 0.00; Mo 0.00 -2.07 0.00; Mo -1.79 1.03 0.00; Se 1.69 -0.98 -1.65; Se 1.69 -0.98 1.65; Se 0.00 1.96 -1.65; Se -1.70 -0.98 -1.65; Se -1.70 -0.98 1.65; Se 0.00 1.96 1.65; Mo 3.33 -1.92 0.00; Mo 0.00 3.85 0.00; Mo -3.34 -1.92 0.00"}, "saddle of the hop": {"energy_over_the_lowest_site_eV": 2.178, "place": "0.5 Å from the site above Mo", "nearest_neighbours_A": "2 Se at 1.90, 1 Mo at 1.99", "height_over_the_clean_slab's_outermost_atom_A": -0.2, "most_displaced_atom_of_the_slab": "Mo, by 0.47 Å", "adatom's_Bader_charge_e": -0.76, "adatom's_Hirshfeld_moment_muB": 0.0, "highest_filled_and_lowest_empty_level_at_the_sampled_k_points_from_the_vacuum_eV": {"r²SCAN+rVV10": [-4.51, -4.06], "HSE06+D3(BJ)": [-4.75, -3.82]}, "adatom's_rough_share_of_the_motion_along_the_path": 0.79, "atoms_around_the_adatom_A": "C 0.00 0.00 0.00; Se 0.37 -1.78 0.53; Se -1.35 1.21 0.53; Mo 0.43 0.25 -1.93; Se 1.99 1.15 0.03; Mo -1.17 -2.62 -1.44; Mo -2.86 0.29 -1.44; Se -2.89 -1.67 0.20; Mo -1.23 3.05 -1.43; Mo 2.02 -2.59 -1.43; Se 0.42 -1.79 -3.24; Se -1.34 1.26 -3.24; Mo 2.07 3.13 -1.52; Mo 3.74 0.23 -1.52; Se 0.44 4.04 0.19; Se 3.72 -1.64 0.19; Se 2.22 1.28 -3.30"}, "rearranged structure": {"energy_over_the_lowest_site_eV": -0.605, "place": "beneath the surface", "nearest_neighbours_A": "1 Se at 1.83, 2 Mo at 2.09, 1 Mo at 2.18", "height_over_the_clean_slab's_outermost_atom_A": -0.65, "most_displaced_atom_of_the_slab": "Se, by 1.16 Å, with its neighbours 1 C at 1.83, 1 Mo at 2.77 Å", "adatom's_Bader_charge_e": -1.02, "adatom's_Hirshfeld_moment_muB": 0.0, "highest_filled_and_lowest_empty_level_at_the_sampled_k_points_from_the_vacuum_eV": {"r²SCAN+rVV10": [-5.27, -4.42]}, "atoms_around_the_adatom_A": "C 0.00 0.00 0.00; Se -0.72 -0.42 1.63; Mo -0.16 1.77 -1.11; Mo 1.45 -1.02 -1.11; Mo -1.73 -1.00 -0.87; Se -0.22 -0.13 -2.78; Se 1.45 2.71 0.59; Se 3.08 -0.10 0.59; Se -1.78 2.72 0.61; Se 1.47 -2.90 0.61; Se -3.57 -0.06 0.66; Se -1.84 -3.06 0.66; Mo 3.13 1.80 -1.07; Mo -3.49 1.82 -1.00; Mo -0.17 -3.93 -1.00; Se 1.49 2.77 -2.74; Se 3.14 -0.10 -2.74"}}, "clean_surface": {"band_edges_on_a_Γ_centred_3x3_mesh_from_the_vacuum_eV": {"r²SCAN+rVV10": [-5.58, -4.01], "HSE06+D3(BJ)": [-5.72, -3.81]}, "the_same_at_the_k_points_of_the_adatom's_runs,_which_can_miss_the_edges": {"r²SCAN+rVV10": [-5.69, -3.86], "HSE06+D3(BJ)": [-5.86, -3.64]}}, "free_atom": {"moment_muB": {"r²SCAN+rVV10": 2.0, "rev-vdW-DF2": 2.0, "PBEsol": 2.0, "HSE06+D3(BJ)": 2.0}}, "notes_on_the_results": {"doubts": ["The search met a structure in which the atom has gone beneath the surface, or displaced or reacted with its atoms, and which is 0.60 eV lower in r²SCAN+rVV10. So any barriers are those of a metastable adatom, and the barrier to that structure, which wasn't calculated, may be lower.", "In r²SCAN+rVV10 a path between sites that is lower than the hop leads down into a rearranged structure, on the corrected potential. It wasn't counted as a hop, so the atom may well sink or react before it hops, and no rates are given."]}, "run_times": ["r²SCAN+rVV10 scan of a sheet's lattice constant in the DFT code (3 atoms): 17 s on 8 vCPUs (AMD EPYC).", "r²SCAN+rVV10 relaxation of a clean slab (48 atoms): 177 s on 16 vCPUs (AMD EPYC).", "search for sites and paths on the learned potential PET-MAD-S v1.6.0 (49 atoms): 42 s on 8 vCPUs (Intel Xeon).", "r²SCAN+rVV10 single points that steer the search in the DFT code, 5 runs (49 atoms): 13 to 25 s each on one H100.", "search for sites and paths on the learned potential PET-MAD-S v1.6.0, corrected to the DFT points so far, 4 runs (49 atoms): 179 to 378 s each on 8 vCPUs (AMD EPYC, Intel Xeon).", "r²SCAN+rVV10 points that settle a minimum, and its search for lower states, in the DFT code, 3 runs (49 atoms): 35 to 47 s each on one H100.", "r²SCAN+rVV10 points that settle a saddle, and its search for lower states, in the DFT code, 3 runs (49 atoms): 52 to 166 s each on one H100.", "r²SCAN+rVV10 single point of a clean slab, with the search for lower states, in the DFT code (48 atoms): 176 s on 16 vCPUs (AMD EPYC).", "r²SCAN+rVV10 states of a free atom in the DFT code (1 atoms): 32 s on 8 vCPUs (AMD EPYC).", "r²SCAN+rVV10 single point of a clean slab, for its band edges, in the DFT code (48 atoms): 9 s on one H200.", "r²SCAN+rVV10 single points for the adatom's vibrations in the DFT code, 2 runs (49 atoms): 17 to 24 s each on one H100.", "rev-vdW-DF2 scan of a sheet's lattice constant in the DFT code (3 atoms): 22 s on 8 vCPUs (AMD EPYC).", "rev-vdW-DF2 relaxation of a clean slab, 2 runs (48 atoms): 13 to 74 s each on 16 vCPUs (AMD EPYC).", "rev-vdW-DF2 single point of a clean slab, with the search for lower states, in the DFT code (48 atoms): 49 s on 16 vCPUs (AMD EPYC).", "rev-vdW-DF2 states of a free atom in the DFT code (1 atoms): 68 s on 8 vCPUs (AMD EPYC).", "rev-vdW-DF2 points that settle a minimum, and its search for lower states, in the DFT code (49 atoms): 28 s on one H100.", "rev-vdW-DF2 points that settle a saddle, and its search for lower states, in the DFT code (49 atoms): 31 s on one H100.", "PBEsol scan of a sheet's lattice constant in the DFT code (3 atoms): 14 s on 8 vCPUs (AMD EPYC).", "PBEsol relaxation of a clean slab, 2 runs (48 atoms): 9 to 67 s each on 16 vCPUs (AMD EPYC).", "PBEsol single point of a clean slab, with the search for lower states, in the DFT code (48 atoms): 39 s on 16 vCPUs (AMD EPYC).", "PBEsol states of a free atom in the DFT code (1 atoms): 39 s on 8 vCPUs (AMD EPYC).", "PBEsol points that settle a minimum, and its search for lower states, in the DFT code (49 atoms): 38 s on one H100.", "PBEsol points that settle a saddle, and its search for lower states, in the DFT code (49 atoms): 30 s on one H100.", "HSE06+D3(BJ) single point of a clean slab, with the search for lower states, in the DFT code (48 atoms): 41 s on one H200.", "HSE06+D3(BJ) states of a free atom in the DFT code (1 atoms): 35 s on 8 vCPUs (AMD EPYC 9755).", "HSE06+D3(BJ) single point of a clean slab, for its band edges, in the DFT code (48 atoms): 15 s on one H200.", "HSE06+D3(BJ) single points, with the search for lower states, in the DFT code (49 atoms): 82 s on one H100."]}